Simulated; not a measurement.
{"step": "PF2* → PF* + F*", "face": "tetragonal MoSi₂(110)", "about": "Part of a network of reactions for the thermal atomic layer deposition of MoSi2 on itself. The slab was cut from the crystal at rev-vdW-DF2's lattice (a = 3.215, c = 7.867 Å), and is 6.8 Å thick, with its lowest 50% of atoms held and Mo and Si outermost. In rev-vdW-DF2 its surface energy is 8% above that of the lowest face that was tried, (112), at chemical potentials midway between those of the film's equilibria with its two neighbouring solids. In rev-vdW-DF2's tests of this slab with Cl, CO and an adatom, a finer k-mesh than the energies' moved an energy of adsorption by up to 0.005 eV (0.2%), a wider cell (where the site was the same) by 0.007 eV (0.3%), and more held layers by 0.04 eV (2.1%), where the percentages are of those energies' mean size. The film is taken to be this form of the crystal, though it may grow in another, or be amorphous.", "method": "Plane-wave PAW DFT in our DFT code. rev-vdW-DF2 made the structures and vibrations, from starts that learned potentials proposed, and r²SCAN+rVV10, optB88-vdW and RPBE are single points on those structures. optB88-vdW is close kin to rev-vdW-DF2, so their agreement shows little, and RPBE has no dispersion, so it binds large fragments too weakly. A star marks what is adsorbed. Each fragment is alone in its cell on a clean face, where a film that grows is crowded and rough. Energies are electronic, with no zero-point energy unless they say so. The slab is Mo28Si56, with its lowest 42 atoms held, in a cell of 1.25 nm² by 22.5 Å, with a dipole correction. Its k-mesh is 2×2 shifted for structures and 3×3 for energies, which are extrapolated from a Gaussian smearing of 0.2 eV. Each energy had a search for lower electronic states. rev-vdW-DF2's also tested for a magnet, and the other methods have spin only where it found one. Wavenumbers are with the slab held still, so by the reduced mass the stretch of a bond to one of its atoms is too low, by up to about half where that atom is much the lighter. Reactants and products are each at their lowest found, and apart, from runs that aren't among those timed here. Atoms count as bonded within 1.22 times the sum of their covalent radii plus 0.1 Å, and hollows of different stacking aren't told apart.", "search": "The learned potential PET-MAD began 18 scans and 40 guesses with the bonds half made, and refined the lowest, which it also tried at 24 other places. Another learned potential climbed from 32 copies of the lowest tops. DFT tried 4 of the lowest paths, and a lower one may exist. Moves between sites and conformers are taken to be faster than the step. One calculator jumped between all these structures, which is the likely cause of any warning on its trajectory's energy.", "known_errors": ["Against 15 barriers of small molecules on Ru, Rh, Ir and NiAl, derived from measurements (three are those of functionals that match molecular beams, one of them RPBE), the mean absolute error was 0.41 eV (46% of the mean size) in rev-vdW-DF2, 0.50 (55%) in r²SCAN+rVV10, 0.35 (39%) in optB88-vdW and 0.16 (18%) in RPBE. On average rev-vdW-DF2 put the 7 from the gas 0.56 eV (77%) too low, the 5 splittings on the surface 0.29 eV (31%) too low and the 3 recombinations 0.28 eV (22%) too high. In rev-vdW-DF2, 29 differences between them of over 0.2 eV (0.87 on average) were 58% off, and 86% had the right sign. So rev-vdW-DF2 missed our pass mark (0.2 eV and 25%, with differences under 50% off and 85% right in sign). RPBE met it. Trends between faces are barely tested. No measured case had a halogen, a precursor or a large ligand, or was on Mo or a silicide.", "A random 162 steps were searched again on PET-MAD alone, about three times as hard and from another seed. In rev-vdW-DF2 its top was over 0.1 eV lower (about 14% of a typical barrier) in 24, and that much higher in 11. Only 10 of the lower ones were converged saddles that lead to the products, and those were at most 0.5 eV lower.", "As a test of the program alone, VASP made r²SCAN+rVV10 single points on the same structures for 1099 steps of smaller fragments without spin. Its barriers differed from our DFT code's by a mean 0.004 eV (0.6% of their mean size), and by at most 0.03."], "outcome": "On the lowest proposed path DFT found no saddle, and its start relaxed straight to the products. The top is no stationary point: DFT relaxed it with its reacting coordinates held where PET-MAD's path was highest, and with springs on any other bond within the adsorbate that was about to part.", "reaction_energy_eV": {"rev-vdW-DF2": -0.65, "r²SCAN+rVV10": -0.67, "optB88-vdW": -0.66, "RPBE": -0.62, "range": "0.05 eV, 8% of their mean size (0.02 eV without RPBE)", "signs": "agree"}, "in_rev-vdW-DF2": {"apart": {"PF2*": "P to 1 Mo and 1 Si", "F*": "F to 1 Mo", "PF*": "P to 2 Mo and 2 Si"}, "along_the_path": {"top": {"eV_against_the_top_on_the_structures_mesh": 0.0, "parting_F1–P2_Å": 2.15, "bonded": "F to 1 Mo (×2); P to 2 Mo and 2 Si"}, "after": {"eV_against_the_top_on_the_structures_mesh": -0.46, "parting_F1–P2_Å": 2.91, "bonded": "F to 1 Mo (×2); P to 2 Mo and 2 Si"}}, "at_the_top": {"bonds_to_the_slab_Å": {"F1–Mo(s)": [2.08], "P2–Si(s)": [2.26, 2.26], "P2–Mo(s)": [2.93, 2.95], "F3–Mo(s)": [2.1]}, "own_bonds_Å": {"F1–P2": 2.15, "P2–F3": 2.1}, "bader_charge_e": -1.68, "bader_charges_e": {"F1": -0.68, "P2": -0.32, "F3": -0.68}, "work_function_eV": {"clean": 4.45, "with_it": 4.93}, "d_band_centre_of_the_bonded_atoms_when_clean_eV": -0.11, "largest_move_of_a_slab_atom_Å": 0.13, "wavenumbers_cm-1": "86i 67 120 129 156 283 319 390 406", "structure_Å": "F1 0.00 0.00 2.05; P2 -0.41 -2.09 1.79; F3 -0.81 -4.14 2.06; Mo(s) 0.03 0.19 -0.02; Si(s) 0.96 -2.35 0.01; Si(s) -1.78 -1.81 0.01; Mo(s) -0.84 -4.34 -0.03"}}, "notes": ["Another path has a saddle in rev-vdW-DF2, at +0.91 eV from this top.", "Past the top further bonds part, to give 2 F* + P*, so the path doesn't end at the equation's products, and any backward rate follows only from detailed balance.", "In rev-vdW-DF2, r²SCAN+rVV10, optB88-vdW, RPBE the top lies below the reactants or the products, so the barrier is at least the rise to the higher of those."], "run_times": ["a search for a fragment's poses with the learned potential PET-MAD (87 atoms): 567 s on 16 vCPUs (AMD EPYC).", "a search for a step's saddles with the learned potential PET-MAD (87 atoms): 883 s on 16 vCPUs (AMD EPYC).", "rev-vdW-DF2 search for a saddle and its ends in our DFT code, with the learned potential PET-MAD choosing the steps, 2 runs (87 atoms): 728 to 1,767 s each on 16 vCPUs (Intel Xeon).", "rev-vdW-DF2 relaxation of a slab in our DFT code (84 atoms): 23 s on 16 vCPUs (AMD EPYC).", "rev-vdW-DF2 single point on a slab in our DFT code, with a search for lower electronic states, 3 runs (84 to 87 atoms): 35 to 324 s each on 16 vCPUs (AMD EPYC, Intel Xeon).", "r²SCAN+rVV10 single point on a slab in our DFT code, with a search for lower electronic states, 2 runs (84 to 87 atoms): 227 to 251 s each on 16 vCPUs (Intel Xeon).", "optB88-vdW single point on a slab in our DFT code, with a search for lower electronic states, 2 runs (84 to 87 atoms): 58 to 63 s each on 16 vCPUs (AMD EPYC, Intel Xeon).", "RPBE single point on a slab in our DFT code, with a search for lower electronic states, 2 runs (84 to 87 atoms): 42 to 101 s each on 16 vCPUs (Intel Xeon).", "searches for saddles and their ends with a learned potential, and not DFT (87 atoms): 5 s on one shared H100.", "rev-vdW-DF2 force constants of an adsorbate by finite differences in our DFT code (87 atoms): 244 s on 16 vCPUs (AMD EPYC)."]}